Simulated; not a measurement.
{"formula": "PtTe", "space_group": "R-3m", "property": "the elastic constants, and the bulk, shear and Young's moduli, in a hybrid", "method": {"name": "small strains in a hybrid, starting from the crystal as relaxed in r²SCAN0", "program": "dft", "run_in": "r²SCAN0", "as_run": ["The DFT code strained the relaxed crystal in r²SCAN0. Its stresses are corrected for a coarse k-mesh by runs of r²SCAN. r²SCAN has next to no gap there, so a second coarse mesh checks that correction. With unscreened exchange a metal's shear constants may be further off."], "by_quantity": ["bulk modulus: r²SCAN0, Hill's mean"], "in_general": "The crystal is strained slightly along each independent direction, in the hybrid that relaxed it and its own magnetic order. Each cell's atoms are relaxed on a coarse k-mesh, and r²SCAN's change of stress on a fine one corrects for that, except in a magnetic or correlated insulator, or where a strain nearly closes r²SCAN's gap. The moduli are Hill's means at 0 K. The DFT code relaxes the crystal and each strained cell's atoms, and gives the stresses. Our own scripts combine them and fit the constants.", "caveats": ["Those differ slightly, which adds to the error of any difference between the runs, and can by itself fail a check."]}, "notes": ["The DFT code strained the relaxed crystal in r²SCAN0. Its stresses are corrected for a coarse k-mesh by runs of r²SCAN. r²SCAN has next to no gap there, so a second coarse mesh checks that correction. With unscreened exchange a metal's shear constants may be further off."], "caution": "Some of these results are doubtful; see the notes after them.", "structure": {"cell": {"a": 3.966, "c": 20.252}, "sites": [["Pt", "6c", 0, 0, 0.1307], ["Te", "6c", 0, 0, 0.4047]], "relaxed_in": "r²SCAN0", "starting_structure": "a measured one from the Crystallography Open Database"}, "values": {"bulk_modulus_in_GPa": 63, "shear_modulus_in_GPa": 29, "Young's_modulus_in_GPa": 75}, "notes_on_the_results": {"notes": ["Elastic constants in GPa (atoms relaxed under strains of about 2%, x along a and y in the plane of a and b): C₁₁ = 150, C₁₂ = 76.1, C₁₃ = 37.7, C₃₃ = 56.9, C₄₄ = 27.6, C₁₄ = 13.3.", "A polycrystal, by Hill's mean: bulk modulus 63.1 GPa, shear modulus 28.7 GPa, Young's modulus 74.7 GPa, Poisson's ratio 0.30. The crystal is so anisotropic that the mean is only a rough guide, since Reuss's and Voigt's bounds put the bulk modulus between 53.0 and 73.2 GPa.", "With 400 k-points on the coarse mesh in place of 256, the bulk and shear moduli are 63.8 and 28.8 GPa, and single strains' stiffnesses move by up to 12%.", "Held at r²SCAN0's lattice and not its own, and with its atoms relaxed, r²SCAN gives a bulk modulus of 68.8 GPa and a shear modulus of 28.2 GPa."], "on_the_method": {"caveats": ["With 400 k-points on the coarse mesh in place of 256, the bulk and shear moduli are 63.8 and 28.8 GPa, and single strains' stiffnesses move by up to 12%."]}}, "run_times": {"this_calculation": ["r²SCAN relaxation in a fixed cell for the elastic constants, 5 runs (4 atoms, 19×19×19 k-mesh): from 45 s (5 steps) to 4.3 min (6 steps) on 16 vCPUs (AMD EPYC), summing to 12 min.", "r²SCAN0 relaxation in a fixed cell for the elastic constants, 4 runs (4 atoms, 256 k-points): from 2.6 min (4 steps) to 8.2 min (5 steps) on 16 vCPUs, summing to 19 min.", "r²SCAN single point for the elastic constants, 8 runs (4 atoms): from 6 s (256 k-points) to 7 s (400 k-points) on 4 vCPUs (AMD EPYC), summing to 52 s.", "r²SCAN single point for the elastic constants, 4 runs (4 atoms, 19×19×19 k-mesh): 21 to 58 s each on 16 vCPUs, summing to 2.2 min.", "r²SCAN0 single point for the elastic constants, 4 runs (4 atoms, 400 k-points): 81 s to 3.2 min each on 16 vCPUs, summing to 7.9 min.", "Together these used 11 vCPU-hours."]}}